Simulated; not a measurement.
{"formula": "Rh3IrPt4", "space_group": "I4/mmm", "property": "relaxed structure and formation energy", "method": {"name": "r²SCAN", "program": "our DFT code", "known_error": "On alloys and other crystals with few anions or none in our tests, it missed measured formation enthalpies by 0.05 eV per atom and volumes by 1.5% on average. Its competing phases and elements may have used any of our builds. Put on one zero, their energies agreed within 0.13 meV per atom in nine of ten, but about one magnetic run in fifty ended in another state."}, "notes": ["A learned potential took the relaxation's first steps, and DFT finished it. No distortion of lower symmetry was looked for, except any that an order of spins or orbitals brings, so the crystal may be unstable against one.", "The values with spin–orbit coupling rest on a further run, with no atom moved. All the others leave it out. In our tests on six compounds, our DFT code and VASP differed by 0.01 eV per atom on average in the coupling's effect on the formation energy.", "The hull is built from a list of measured and predicted phases of these elements, in the same method. Most of those were relaxed by a learned potential and then loosely by DFT, which in a few left the potential's cell as it was.", "In our tests the cohesive energies of 22 transition metals missed by 0.4 eV per atom on average, and a compound carries its elements' errors in proportion.", "The states at the Fermi level are averaged over about 0.1 eV.", "A label such as Rh1 counts that element's sites, in the structure's order.", "The formation energy is relative to fcc Rh, fcc Ir and fcc Pt.", "Our list of phases has no other structure of this formula, so none was compared."], "values": {"formation_energy_eV_per_atom": 0.012, "energy_above_hull_meV_per_atom": 50, "cohesive_energy_eV_per_atom": 5.76, "band_gap_eV": 0.0, "states_at_fermi_level_per_eV_per_atom": 1.49, "unenhanced_sommerfeld_coefficient_mJ_per_K2_per_mol_of_atoms": 3.51, "density_g_per_cm3": 18.28, "volume_Å3_per_atom": 14.55, "magnetic_order": "none", "formation_energy_with_spin_orbit_eV_per_atom": 0.001, "band_gap_with_spin_orbit_eV": 0.0, "states_at_fermi_level_with_spin_orbit_per_eV_per_atom": 1.4, "dimensions_of_bonding": 3, "is_polar": false, "nearest_neighbours_Å": {"Ir–Pt": 2.74, "Rh–Pt": 2.74}, "neighbours": {"Rh1": "8 Pt at 2.74 Å and 4 Ir at 2.74 Å [cuboctahedron]", "Rh2": "8 Pt at 2.74 Å and 4 Rh at 2.74 Å [cuboctahedron]", "Ir": "8 Pt at 2.74 Å and 4 Rh at 2.74 Å [cuboctahedron]", "Pt": "6 Rh at 2.74 Å, 2 Ir at 2.74 Å and 4 Pt at 2.74 Å [cuboctahedron]"}, "shortest_distances_of_other_pairs_Å": {"Ir–Ir": 3.88}, "lowest_mixture_of_other_formulas": [{"formula": "RhPt3", "space_group": "I4/mmm", "share_of_atoms": 0.5, "formation_energy_eV_per_atom": -0.025, "structure_is_from": "the Materials Project"}, {"formula": "Rh2IrPt", "space_group": "P4/mmm", "share_of_atoms": 0.5, "formation_energy_eV_per_atom": -0.05, "structure_is_from": "our own calculations"}], "energy_above_that_mixture_meV_per_atom": 50}, "structure": {"cell": {"a": 3.881, "c": 15.457}, "sites": [["Rh", "2a", 0, 0, 0], ["Rh", "4e", 0, 0, 0.2503], ["Ir", "2b", 0, 0, 0.5], ["Pt", "8g", 0, 0.5, 0.1247]], "relaxed_in": "r²SCAN", "before_relaxation": {"source": "a calculated one from the Alexandria database", "space_group": "I4/mmm", "cell": {"a": 3.917, "c": 15.589}, "sites": [["Rh", "2a", 0, 0, 0], ["Rh", "4e", 0, 0, 0.2503], ["Ir", "2b", 0, 0, 0.5], ["Pt", "8g", 0, 0.5, 0.1245]]}}, "notes_on_the_results": {"notes": ["No lower state came from starting with parallel or opposed spins."]}, "run_times": {"relaxation_and_ground_state": ["The learned potential PET-MAD, first guess at the structure, which DFT may not use (8 atoms): 12 s on 4 vCPUs (Intel Xeon).", "Our DFT code, r²SCAN single point, 17 runs: from 12 s (8 atoms, 400 k-points, light settings) to 1.8 min (8 atoms, 400 k-points, spin-polarised, light settings) on 4 vCPUs (Intel Xeon), summing to 11 min.", "Our DFT code, r²SCAN single point, 2 runs (16 atoms, 200 k-points, spin-polarised, light settings): 18 to 24 s each on 16 vCPUs (Intel Xeon).", "Our DFT code, r²SCAN relaxation (8 atoms, 400 k-points, 5 steps): 24 s on 4 vCPUs (Intel Xeon).", "Our DFT code, r²SCAN single point with band energies (8 atoms, 400 k-points, bands at 172 k-points): 37 s on 4 vCPUs (Intel Xeon).", "Our DFT code, r²SCAN single point with density of states (8 atoms, 243 k-points, 1,944-point k-mesh for the density of states): 49 s on 4 vCPUs (Intel Xeon).", "Our DFT code, r²SCAN+SOC single point with density of states (8 atoms, 243 k-points, 1,944-point k-mesh for the density of states): 41 s on 16 vCPUs (Intel Xeon).", "Together these used 75 vCPU-minutes."]}}